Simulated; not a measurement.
{"formula": "Ba2NpRuO6", "space_group": "Fm-3m", "property": "Mössbauer parameters", "of": {"nucleus": "237Np"}, "method": {"name": "r²SCAN", "program": "dft", "known_error": "In our tests its isomer shifts missed 6 measured ones by 6 mm/s on average, of a range of 92."}, "notes": ["The parameters are for atoms at rest. They are calculated with harder PAW data than usual. Velocities are for the γ ray of 59.54 keV. They are calculated without the U, on the structure and in the magnetic order that r²SCAN+U gave.", "The isomer shift is against NpAl₂, from the density at the nucleus by a straight line that is fitted to the measured shifts of 6 sites. So few sites, of which only one is in a metal, make the known error itself unsure. The one of Np(VI) was missed by 16 mm/s when it was left out of the fit.", "The remaining notes are on the crystal's structure and ground state.", "The ground state's moments on neptunium are the spins alone, without the orbital moments that spin–orbit coupling brings. The real moments on neptunium, and their order, may be quite different, or they may vanish.", "The magnetic orders were compared without spin–orbit coupling, which is strong on Ru, and can change which is lowest.", "r²SCAN+U can choose the wrong magnetic order, or give one to a crystal that really has none."], "caution": "The crystal's structure or ground state is in some doubt; see the notes after the results.", "structure": {"cell": {"a": 8.399}, "sites": [["Ba", "8c", 0.25, 0.25, 0.25], ["Np", "4a", 0, 0, 0], ["Ru", "4b", 0.5, 0.5, 0.5], ["O", "24e", 0.2614, 0, 0]], "relaxed_in": "r²SCAN+U (U = 1 eV on Np)", "starting_structure": "a calculated one from the Alexandria database"}, "values": {"sites": {"Np": {"isomer_shift_mm_per_s": -18, "quadrupole_coupling_mm_per_s": 0}}}, "ground_state": {"method": "r²SCAN+U", "program": "dft", "energy_above_hull_meV_per_atom": 0, "magnetic_order": "ferrimagnetic"}, "notes_on_the_results": {"notes": ["No hyperfine field is given, since at Np it usually comes mostly from the 5f electrons' orbital moment, which needs spin–orbit coupling.", "The remaining notes are on the crystal's structure and ground state.", "The electrons with a U may settle in several states, and this is the lowest that a search found in this cell.", "The crystal comes out as a metal with its U, which suits insulators: a U favours moments, and an order of charges or orbitals that would open a gap can be missed."]}, "run_times": {"this_property": ["r²SCAN single point, 2 runs (10 atoms, spin-polarised): 21 s (4×4×4 k-mesh) and 70 s (9×9×9 k-mesh) on 4 vCPUs (Intel Xeon).", "r²SCAN single point with electric field gradients, 2 runs (10 atoms, spin-polarised, 800 eV cutoff): 44 s (11×11×11 k-mesh) and 71 s (14×14×14 k-mesh) on 16 vCPUs (Intel Xeon).", "Together these used 37 vCPU-minutes."]}}